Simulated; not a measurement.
{"series": "Selective deposition: a molecule's loss from a layer of OctPO₃H₂ [octylphosphonic acid] on amorphous Si₃N₄ with 4.3 NH₂ and 4.3 NH per nm², by each co-reactant", "what_changes": "the co-reactant", "about": "These values are gathered from the members' own records, and the series may have further members that aren't given here. A pair of members is compared in the methods that have both. The methods disagree on it if two put it in opposite orders, each by more than any stated margin, and it's otherwise too close to tell if one is within that margin. Signs are counted likewise. A percentage is null where the mean size is within the margin. Agreement between methods doesn't show that they're right.", "quantities": [{"quantity": "the energy of the fastest reaction's top, from the reactants, in eV", "methods_and_checks": ["Each member is the first loss from one small, full layer, of a molecule from its better-held half (or of the nearest pairs, for a disulfide). A molecule's going back as it came is left out of the losses by heat. Which sorts were searched depends on what lies near those molecules, such as a proton of the face's, so a difference between members may be their packings' doing. A lower path, or another reaction altogether, may exist. Plane-wave PAW DFT on slabs in the DFT code. Learned potentials proposed the structures, r²SCAN+rVV10 converged them, and any other method is a single point on those. Energies have no zero-point terms. The fastest of the searched reactions is taken for each member, by transition-state theory at 250 °C and 10 Pa, so its sort can change along the series. No rate can exceed the gas's collisions with a site. A star marks what is bound to the surface, and an amorphous face is one small patch, whose sites may not be typical. A product can fall back until its by-product leaves, or until a further step uses it up, which is assumed to take a second. An H atom that splits off an arriving molecule on a metal is assumed not to return. This method's transition states missed our check against measurements: r²SCAN+rVV10 put 18 of 19, mostly of small molecules on silicon and metals, lower against the gas than experiments do, and was off by 0.38 eV on average (76% of their mean size, or 3.7 decades in a rate at 250 °C), and rev-vdW-DF2 by 0.30 eV (59%). A second check judged r²SCAN+rVV10's mean errors by pass marks that we fixed beforehand. Its measurements are mostly of small molecules, and its desorptions mostly of weakly bound ones, near 200 K. The 55 free-energy barriers to desorption from metals were 22% off, mostly too high, which passes, but is no better than guessing one value for all (rev-vdW-DF2 was 30% off, mostly too low, and misses). Without Au and Ag r²SCAN+rVV10's error is 32%, which would miss. The 31 on bare oxides and graphite were 18% off, which passes (rev-vdW-DF2 was 29% off, and misses). The 20 prefactors of desorption were 1.5 decades off, mostly too high, which only just passes, but is no better than guessing one value for all. The 16 free-energy barriers to a first reaction on metals were 26% off, mostly too low, which misses (rev-vdW-DF2 was 26% off, mostly too low, and misses). The 14 free-energy barriers to a layer's decomposition on metals were 51% off, mostly too high, which misses, and is no better than guessing one value for all (rev-vdW-DF2 was 50% off, and misses). The worst was four times too high, in a perfect layer that left its fragments no free site, and 3 more layers gave no value. The 10 chances that a precursor reacts at a collision were 4.2 decades off, too high in 8, which misses, and is no better than guessing one value for all (rev-vdW-DF2 was 4.0 decades off, too high in 8, and misses). About half of those references are our estimates from the dose that saturates a face, whereas the calculation is for its best site. The 12 chances that H₂ or CH₄ reacts at a collision with a metal were 1.6 decades off, too high in 12, which passes (rev-vdW-DF2 was 1.0 decades off, too high in 10, and passes). The 43 full layers' densities were 27% off, which misses. On metals the outcome was right for 42 of 43 molecules that react on heating, and 18 of 27 that leave whole, which misses. Another 5 of its slowest cases hadn't ended. No rate was checked for a precursor of Mo, Ru or Hf, on a native oxide, or for any precursor on a layer. These are calculated steps on ideal slabs, and no forecast of whether or where a film grows, even where the methods agree. A rule that we built on such steps called 22 of 50 published cases of selective deposition rightly (44%), where always saying “no selectivity” gets 25."], "members": [{"member": "H₂ [hydrogen]", "note": "C₈H₁₈O₃P* + H₂ → OctPO₃H₂ + H*. In r²SCAN+rVV10 its products lie 0.64 eV above that top, which can matter more to its rate. The layer is crowded, in that its weakest molecule gains 0.5 eV less than a lone one in r²SCAN+rVV10. Any one molecule's loss can relieve that, so a fast loss may only thin the layer.", "r²SCAN+rVV10": 2.6, "rev-vdW-DF2": 2.45, "optB88-vdW": 2.49, "HSE06-D3(BJ)": 2.62, "ωB97M-V": 2.72}, {"member": "H₂O [water]", "note": "C₈H₁₈O₃P* + H₂O → OctPO₃H₂ + OH*. In r²SCAN+rVV10 its products lie 0.95 eV above that top, which can matter more to its rate. The layer is crowded, in that its weakest molecule gains 0.5 eV less than a lone one in r²SCAN+rVV10. Any one molecule's loss can relieve that, so a fast loss may only thin the layer.", "r²SCAN+rVV10": 1.02, "rev-vdW-DF2": 0.98, "optB88-vdW": 1.02, "HSE06-D3(BJ)": 1.12, "ωB97M-V": 1.13}], "agreement": {"margin": 0.03, "all methods": {"on_each_member's_sign": {"agree": 2, "disagree": 0}, "on_each_pair's_order": {"agree": 1, "disagree": 0}}, "rev-vdW-DF2 against r²SCAN+rVV10": {"on_each_member's_sign": {"agree": 2, "disagree": 0}, "on_each_pair's_order": {"agree": 1, "disagree": 0}, "mean_difference": -0.095, "mean_absolute_difference_as_percent_of_the_mean_size": 5.2, "mean_absolute_difference_in_changes_between_members_as_percent_of_their_mean_size": 7.0}, "optB88-vdW against r²SCAN+rVV10": {"on_each_member's_sign": {"agree": 2, "disagree": 0}, "on_each_pair's_order": {"agree": 1, "disagree": 0}, "mean_difference": -0.055, "mean_absolute_difference_as_percent_of_the_mean_size": 3.0, "mean_absolute_difference_in_changes_between_members_as_percent_of_their_mean_size": 7.0}, "HSE06-D3(BJ) against r²SCAN+rVV10": {"on_each_member's_sign": {"agree": 2, "disagree": 0}, "on_each_pair's_order": {"agree": 1, "disagree": 0}, "mean_difference": 0.06, "mean_absolute_difference_as_percent_of_the_mean_size": 3.3, "mean_absolute_difference_in_changes_between_members_as_percent_of_their_mean_size": 5.1}, "ωB97M-V against r²SCAN+rVV10": {"on_each_member's_sign": {"agree": 2, "disagree": 0}, "on_each_pair's_order": {"agree": 1, "disagree": 0}, "mean_difference": 0.115, "mean_absolute_difference_as_percent_of_the_mean_size": 6.4, "mean_absolute_difference_in_changes_between_members_as_percent_of_their_mean_size": 0.6}}}, {"quantity": "the fastest reaction's effective free-energy barrier G at 250 °C and 10 Pa, in eV, such that its rate for a site is (kT/h) exp(−G/kT)", "methods_and_checks": ["Each member is the first loss from one small, full layer, of a molecule from its better-held half (or of the nearest pairs, for a disulfide). A molecule's going back as it came is left out of the losses by heat. Which sorts were searched depends on what lies near those molecules, such as a proton of the face's, so a difference between members may be their packings' doing. A lower path, or another reaction altogether, may exist. Plane-wave PAW DFT on slabs in the DFT code. Learned potentials proposed the structures, r²SCAN+rVV10 converged them, and any other method is a single point on those. Energies have no zero-point terms. The fastest of the searched reactions is taken for each member, by transition-state theory at 250 °C and 10 Pa, so its sort can change along the series. No rate can exceed the gas's collisions with a site. A star marks what is bound to the surface, and an amorphous face is one small patch, whose sites may not be typical. A product can fall back until its by-product leaves, or until a further step uses it up, which is assumed to take a second. An H atom that splits off an arriving molecule on a metal is assumed not to return. This method's transition states missed our check against measurements: r²SCAN+rVV10 put 18 of 19, mostly of small molecules on silicon and metals, lower against the gas than experiments do, and was off by 0.38 eV on average (76% of their mean size, or 3.7 decades in a rate at 250 °C), and rev-vdW-DF2 by 0.30 eV (59%). A second check judged r²SCAN+rVV10's mean errors by pass marks that we fixed beforehand. Its measurements are mostly of small molecules, and its desorptions mostly of weakly bound ones, near 200 K. The 55 free-energy barriers to desorption from metals were 22% off, mostly too high, which passes, but is no better than guessing one value for all (rev-vdW-DF2 was 30% off, mostly too low, and misses). Without Au and Ag r²SCAN+rVV10's error is 32%, which would miss. The 31 on bare oxides and graphite were 18% off, which passes (rev-vdW-DF2 was 29% off, and misses). The 20 prefactors of desorption were 1.5 decades off, mostly too high, which only just passes, but is no better than guessing one value for all. The 16 free-energy barriers to a first reaction on metals were 26% off, mostly too low, which misses (rev-vdW-DF2 was 26% off, mostly too low, and misses). The 14 free-energy barriers to a layer's decomposition on metals were 51% off, mostly too high, which misses, and is no better than guessing one value for all (rev-vdW-DF2 was 50% off, and misses). The worst was four times too high, in a perfect layer that left its fragments no free site, and 3 more layers gave no value. The 10 chances that a precursor reacts at a collision were 4.2 decades off, too high in 8, which misses, and is no better than guessing one value for all (rev-vdW-DF2 was 4.0 decades off, too high in 8, and misses). About half of those references are our estimates from the dose that saturates a face, whereas the calculation is for its best site. The 12 chances that H₂ or CH₄ reacts at a collision with a metal were 1.6 decades off, too high in 12, which passes (rev-vdW-DF2 was 1.0 decades off, too high in 10, and passes). The 43 full layers' densities were 27% off, which misses. On metals the outcome was right for 42 of 43 molecules that react on heating, and 18 of 27 that leave whole, which misses. Another 5 of its slowest cases hadn't ended. No rate was checked for a precursor of Mo, Ru or Hf, on a native oxide, or for any precursor on a layer. These are calculated steps on ideal slabs, and no forecast of whether or where a film grows, even where the methods agree. A rule that we built on such steps called 22 of 50 published cases of selective deposition rightly (44%), where always saying “no selectivity” gets 25."], "members": [{"member": "H₂ [hydrogen]", "note": "C₈H₁₈O₃P* + H₂ → OctPO₃H₂ + H*. In r²SCAN+rVV10 its products lie 0.64 eV above that top, which can matter more to its rate. In r²SCAN+rVV10 that rate is 10^-22.7 s⁻¹. The layer is crowded, in that its weakest molecule gains 0.5 eV less than a lone one in r²SCAN+rVV10. Any one molecule's loss can relieve that, so a fast loss may only thin the layer.", "r²SCAN+rVV10": 3.71, "rev-vdW-DF2": 3.56, "optB88-vdW": 3.94, "HSE06-D3(BJ)": 3.72, "ωB97M-V": 3.83}, {"member": "H₂O [water]", "note": "C₈H₁₈O₃P* + H₂O → OctPO₃H₂ + OH*. In r²SCAN+rVV10 its products lie 0.95 eV above that top, which can matter more to its rate. In r²SCAN+rVV10 that rate is 10^-8.9 s⁻¹. The layer is crowded, in that its weakest molecule gains 0.5 eV less than a lone one in r²SCAN+rVV10. Any one molecule's loss can relieve that, so a fast loss may only thin the layer.", "r²SCAN+rVV10": 2.27, "rev-vdW-DF2": 2.2, "optB88-vdW": 2.66, "HSE06-D3(BJ)": 2.36, "ωB97M-V": 2.45}], "agreement": {"margin": 0.05, "all methods": {"on_each_member's_sign": {"agree": 2, "disagree": 0}, "on_each_pair's_order": {"agree": 1, "disagree": 0}}, "rev-vdW-DF2 against r²SCAN+rVV10": {"on_each_member's_sign": {"agree": 2, "disagree": 0}, "on_each_pair's_order": {"agree": 1, "disagree": 0}, "mean_difference": -0.11, "mean_absolute_difference_as_percent_of_the_mean_size": 3.7, "mean_absolute_difference_in_changes_between_members_as_percent_of_their_mean_size": 5.6}, "optB88-vdW against r²SCAN+rVV10": {"on_each_member's_sign": {"agree": 2, "disagree": 0}, "on_each_pair's_order": {"agree": 1, "disagree": 0}, "mean_difference": 0.31, "mean_absolute_difference_as_percent_of_the_mean_size": 10.4, "mean_absolute_difference_in_changes_between_members_as_percent_of_their_mean_size": 11.1}, "HSE06-D3(BJ) against r²SCAN+rVV10": {"on_each_member's_sign": {"agree": 2, "disagree": 0}, "on_each_pair's_order": {"agree": 1, "disagree": 0}, "mean_difference": 0.05, "mean_absolute_difference_as_percent_of_the_mean_size": 1.7, "mean_absolute_difference_in_changes_between_members_as_percent_of_their_mean_size": 5.6}, "ωB97M-V against r²SCAN+rVV10": {"on_each_member's_sign": {"agree": 2, "disagree": 0}, "on_each_pair's_order": {"agree": 1, "disagree": 0}, "mean_difference": 0.15, "mean_absolute_difference_as_percent_of_the_mean_size": 5.0, "mean_absolute_difference_in_changes_between_members_as_percent_of_their_mean_size": 4.2}}}]}